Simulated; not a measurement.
{"formula": "CsEuAsS3", "space_group": "P2_1/c", "property": "magnetic ordering temperature, exchange couplings and magnons", "method": {"name": "r²SCAN+U (U = 5.4 eV on Eu) linear response, with a classical Monte Carlo", "program": "The DFT code and UppASD 6.0.2", "known_error": "It gave 0.5 to 2.9 times the measured one, and came within a quarter for none."}, "notes": ["These values belong to the calculated collinear order, which may well not be the real one, and another order would have others.", "The spins are turned slightly, with all the electrons free to relax, and the energy is mapped on E = −Σ J e·e over pairs of unit vectors, so a positive J favours parallel spins.", "The model leaves out anisotropy, which can hold a collinear order against a small gain.", "The Curie–Weiss temperature is much rougher than an ordering temperature, and can have the wrong sign where couplings compete.", "A coupling's neighbours are the number of such pairs that an atom of its first site has, on average.", "With the same couplings, quantum spins S would have mean-field and Curie–Weiss temperatures (S + 1)/S times as large as these classical ones.", "The model leaves out the spins' dipolar energy, which matters where they order at a few kelvin.", "With a U the couplings and magnons may still be too strong. Classical spins order too low, which can hide that in the temperature.", "The remaining notes are on the crystal's structure and ground state.", "r²SCAN can make the volume of a compound of divalent Eu 5% too small.", "r²SCAN puts europium's filled 4f states too high, so the real gap may be much wider than r²SCAN's.", "r²SCAN+rVV10 can choose the wrong magnetic order, or give one to a crystal that really has none."], "caution": "Some of these results are doubtful; see the notes after them.", "structure": {"cell": {"a": 9.391, "b": 8.35, "c": 8.78, "beta": 104.39}, "sites": [["Cs", "4e", 0.0907, 0.0735, 0.2234], ["Eu", "4e", 0.4388, 0.7199, 0.464], ["As", "4e", 0.2868, 0.0481, 0.6508], ["S", "4e", 0.1819, 0.6893, 0.0771], ["S", "4e", 0.2657, 0.0805, 0.898], ["S", "4e", 0.4697, 0.0219, 0.2845]], "relaxed_in": "r²SCAN+rVV10", "starting_structure": "a measured one from the Crystallography Open Database"}, "values": {"curie_temperature_K": null, "mean_field_temperature_K": null, "curie_weiss_temperature_K": 1.4, "model_keeps_the_order": false, "magnon_bandwidth_meV": null, "mean_spins_with_what_they_induce_μB": {"Eu": 7.0}, "chief_couplings": [{"pair": "Eu–Eu", "distance_Å": 3.85, "neighbours": 1, "J_meV": 1.3}, {"pair": "Eu–Eu", "distance_Å": 4.42, "neighbours": 2, "J_meV": 0.11}, {"pair": "Eu–Eu", "distance_Å": 4.82, "neighbours": 1, "J_meV": 0.08}, {"pair": "Eu–Eu", "distance_Å": 5.92, "neighbours": 2, "J_meV": -0.53}, {"pair": "Eu–Eu", "distance_Å": 6.41, "neighbours": 2, "J_meV": -0.1}]}, "ground_state": {"method": "r²SCAN+rVV10", "program": "dft", "energy_above_hull_meV_per_atom": 12, "magnetic_order": "ferromagnetic", "kind_of_order_is_decided_in_this_method": false}, "notes_on_the_results": {"notes": ["Europium's couplings are weak, so they can be sensitive to the PAW data, to the U, and to the orbitals on which that acts, which here are orthogonalised pseudo-atomic ones.", "In this calculation it is an insulator.", "All of one atom's couplings add up to: Eu +0.38 meV. The model fades them out between 7 and 14 Å, and each sum is of the faded ones, though the chief couplings are given whole.", "Cooled in UppASD, the model ends in a spiral or canted state, 1.0 meV per spin below this order. That gain is 84.6% of the cooled state's energy. In that state the Eu–Eu pairs at 4.42 Å that are parallel in this order have a mean cosine of −1.00, and the Eu–Eu pairs at 5.92 Å that are parallel in this order have a mean cosine of −1.00.", "In a classical Monte Carlo (UppASD) the cooled state orders at 3.3 K, against 9.4 K in mean field. Since that state isn't the collinear order that was calculated, neither of its temperatures is given as a value. Couplings from small turns may not hold so far from the calculated order, so they suggest only that turning some spins would lower it. In one direction its order has next to no stiffness, since its layers or chains are hardly coupled or since couplings cancel, and a lone layer or chain of such spins never quite orders. So the Monte Carlo's figure is only an estimate: the temperature at which the order spreads across the finite sample that was simulated, or across one of its layers. Whether and where the real crystal orders would depend on its anisotropy and on quantum fluctuations, which are left out.", "The response is on a k-mesh of 30 points, with a smearing of 0.05 eV.", "The remaining notes are on the crystal's structure and ground state.", "The magnetic order is undecided, since the lowest states are too close to rank with confidence."]}, "run_times": {"this_property": ["r²SCAN+U single point (24 atoms, 24 k-points, spin-polarised, light settings): 15 s on 16 vCPUs (AMD EPYC).", "r²SCAN+U single point with exchange couplings (24 atoms, 30 k-points, spin-polarised): 10 min on 16 vCPUs (Intel Xeon).", "UppASD, classical Heisenberg Monte Carlo temperature scan with the model's ground state (4 spins and 148 couplings per cell, supercells of some thousands of spins): 3.5 min on 2 vCPUs (AMD EPYC).", "Together these used 2.9 vCPU-hours."]}}